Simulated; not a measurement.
{"formula": "Sr2CdP2", "space_group": "Cmc2_1", "property": "band gap", "method": {"name": "HSE06, without phonons or spin–orbit coupling, but for the values that name the coupling", "program": "dft", "known_error": "In our tests on 150 semiconductors to which it gave 1 to 4 eV, HSE06 missed the measured gap by 0.3 eV on average, and was up to about 1 eV too narrow in ionic ones."}, "values": {"band_gap_eV": 1.66, "gap_type": "direct", "valence_top_at": "Γ", "conduction_bottom_at": "Γ", "least_direct_gap_eV": 1.66, "band_gap_with_spin_orbit_eV": 1.66}, "structure": {"cell": {"a": 4.33, "b": 16.498, "c": 7.479}, "sites": [["Sr", "4a", 0, 0.0369, 0], ["Sr", "4a", 0, 0.2033, 0.3415], ["Cd", "4a", 0, 0.4039, 0.1537], ["P", "4a", 0, 0.1747, 0.743], ["P", "4a", 0, 0.4389, 0.7966]], "relaxed_in": "r²SCAN+rVV10", "starting_structure": "a calculated one, made by putting other elements into a structure from the Materials Project or the Crystallography Open Database and relaxing it with the learned potential PET-OMat"}, "ground_state": {"method": "r²SCAN+rVV10", "program": "dft", "energy_above_hull_meV_per_atom": 0, "band_gap_eV": 1.31, "magnetic_order": "none"}, "notes_on_the_results": {"notes": ["Spin–orbit coupling doesn't change the gap in r²SCAN on this structure, and so is taken not to change HSE06's."]}, "run_times": {"this_property": ["HSE06 single point with band energies (10 atoms, 80 k-points, bands at 1 k-point): 20 s on 16 vCPUs (AMD EPYC).", "r²SCAN single point, 2 runs (10 atoms): 19 s (40 k-points) and 26 s (160 k-points) on 4 vCPUs (Intel Xeon).", "r²SCAN single point with band energies, 2 runs (10 atoms, 40 k-points): 17 s (bands at 4 k-points) and 39 s (bands at 66 k-points) on 4 vCPUs (Intel Xeon).", "r²SCAN+SOC single point with band energies (10 atoms, 40 k-points, with a search for the band edges over many further k-points): 30 s on 16 vCPUs (Intel Xeon).", "Together these used 20 vCPU-minutes.", "Of these, the runs added for a study of the band edges with spin–orbit coupling (methods run: r²SCAN, r²SCAN+SOC) used 15 vCPU-minutes.", "A calculation may also rest on runs that weren't added for it."]}}